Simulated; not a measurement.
{"series": "one dangling bond's passivants (at H162, a dangling bond on Si, backed by three C) in a stack of SiO₂ on 4H-SiC(1-100), by the passivant", "what_changes": "the passivant", "about": "These values are gathered from the members' own records, and the series may have further members that aren't given here. A pair of members is compared in the methods that have both. The methods disagree on it if two put it in opposite orders, each by more than any stated margin, and it's otherwise too close to tell if one is within that margin. Signs are counted likewise. A percentage is null where the mean size is within the margin. Agreement between methods doesn't show that they're right.", "quantities": [{"quantity": "the binding energy against the free atoms or radicals, in eV, with the Fermi level at mid-gap in 4H-SiC", "methods_and_checks": ["Plane-wave PAW DFT, with waves that fade out about a cutoff of 510 eV and end at 561, the one k-point (¼, ¼, ¼) and 0.01 eV of Gaussian smearing. The meta-GGA r²SCAN and the screened hybrid HSE06 each relaxed all the atoms, at a fixed lattice. The learned potential PET-MAD proposed the forms. Each defect is in its lowest held charge, and a group such as OH is whole unless a note says otherwise. A layer's band edges are calculated apart, in the same functional on a k-mesh, and lined up by the potential at its inner atoms. They are the bulk material's, and lack a thin layer's confinement, though a monolayer's are those of the lone sheet. A crystal's have r²SCAN's shift from spin–orbit coupling, which nothing else has, and a glass's lie in the tails of its bands. Against 10 measured activation energies of H₂'s reaction with dangling bonds and of the H's loss, with zero-point terms, HSE06 was 0.35 eV off on average (16% of their size). That missed our marks, but beat predicting no change between like cases. The others' mean misses were: HISS 0.36 eV (17%), r²SCAN 0.39 eV (18%). At the Si and Ge of a channel, its barriers counted from H₂ in the gas were on average 0.33 eV too low (21%), and its energies to free an H atom 0.48 eV too high (18%). Some of the measured barriers count from H₂ dissolved in the oxide, which could move that first error by 0.1 eV (6%) either way. Those are all in Si, SiGe, SiC or SiO₂, and no other material's, passivant's or step's energy was checked. r²SCAN's anharmonic X–H stretches were on average 2.6% from 12 measured ones, some of them on free surfaces. That failed our check, as it did no better between like cases than predicting no change. Against 10 measured levels of dangling bonds at Si and SiC under SiO₂, HSE06 was 0.58 eV off on average (28% of the gap). That failed our check, as it did no better between like cases than predicting no change. On Si its +1/0 levels were on average 0.31 eV too low (28%), and its 0/−1 levels 0.13 eV too high (12%). On SiC those of a C adatom over a second-layer C, which may not be the measured centre, were 2.01 eV too high (62%). On the hollow site, which was tried afterwards, its +1/0 level was 0.43 eV too low (13%), and its 0/−1 level 0.92 eV too high (28%). Against 46 measured levels of main-group defects in bulk crystals, placed in the middle of such stacks' channels, HSE06 gave a value for 43, and was 0.13 eV off on average (7% of the gap). That missed our marks, but beat predicting no change between like cases. Against 24 measured levels of transition metals placed likewise, HSE06 was 0.18 eV off on average (13% of the gap). That passed our check. Against 9 measured levels in insulators, which are less surely assigned, HSE06 gave a value for 7, and was 0.54 eV off on average (8% of the insulator's calculated gap), mostly too low. That missed our marks, but beat predicting no change between like cases. Against 36 measured valence offsets at insulators, HSE06 was 0.73 eV off on average (36% of their size), mostly too low. That missed our marks, but beat predicting no change between like cases. HSE06's isotropic hyperfine couplings were a median of 22% from 9 measured ones. That missed our marks, but beat predicting no change between like cases."], "members": [{"member": "F", "note": "At mid-gap HSE06 has the charge +1 when bare, and 0 with the passivant. The stack was built round an H atom at this site, so a larger passivant may have less room than one that was there as the insulator grew.", "HSE06": 6.36, "HISS": 6.48, "r²SCAN": 6.56}, {"member": "H", "note": "At mid-gap HSE06 has the charge +1 when bare, and 0 with the passivant.", "HSE06": 3.85, "HISS": 3.9, "r²SCAN": 3.89}], "agreement": {"margin": 0.05, "all methods": {"on_each_member's_sign": {"agree": 2, "disagree": 0}, "on_each_pair's_order": {"agree": 1, "disagree": 0}}, "HISS against HSE06": {"on_each_member's_sign": {"agree": 2, "disagree": 0}, "on_each_pair's_order": {"agree": 1, "disagree": 0}, "mean_difference": 0.085, "mean_absolute_difference_as_percent_of_the_mean_size": 1.7, "mean_absolute_difference_in_changes_between_members_as_percent_of_their_mean_size": 2.8}, "r²SCAN against HSE06": {"on_each_member's_sign": {"agree": 2, "disagree": 0}, "on_each_pair's_order": {"agree": 1, "disagree": 0}, "mean_difference": 0.12, "mean_absolute_difference_as_percent_of_the_mean_size": 2.4, "mean_absolute_difference_in_changes_between_members_as_percent_of_their_mean_size": 6.4}}}, {"quantity": "the energy that passivation takes up, in eV, with atoms exchanged with their elements and the Fermi level at mid-gap in 4H-SiC", "methods_and_checks": ["Plane-wave PAW DFT, with waves that fade out about a cutoff of 510 eV and end at 561, the one k-point (¼, ¼, ¼) and 0.01 eV of Gaussian smearing. The meta-GGA r²SCAN and the screened hybrid HSE06 each relaxed all the atoms, at a fixed lattice. The learned potential PET-MAD proposed the forms. Each defect is in its lowest held charge, and a group such as OH is whole unless a note says otherwise. A layer's band edges are calculated apart, in the same functional on a k-mesh, and lined up by the potential at its inner atoms. They are the bulk material's, and lack a thin layer's confinement, though a monolayer's are those of the lone sheet. A crystal's have r²SCAN's shift from spin–orbit coupling, which nothing else has, and a glass's lie in the tails of its bands. Against 10 measured activation energies of H₂'s reaction with dangling bonds and of the H's loss, with zero-point terms, HSE06 was 0.35 eV off on average (16% of their size). That missed our marks, but beat predicting no change between like cases. The others' mean misses were: HISS 0.36 eV (17%), r²SCAN 0.39 eV (18%). At the Si and Ge of a channel, its barriers counted from H₂ in the gas were on average 0.33 eV too low (21%), and its energies to free an H atom 0.48 eV too high (18%). Some of the measured barriers count from H₂ dissolved in the oxide, which could move that first error by 0.1 eV (6%) either way. Those are all in Si, SiGe, SiC or SiO₂, and no other material's, passivant's or step's energy was checked. r²SCAN's anharmonic X–H stretches were on average 2.6% from 12 measured ones, some of them on free surfaces. That failed our check, as it did no better between like cases than predicting no change. Against 10 measured levels of dangling bonds at Si and SiC under SiO₂, HSE06 was 0.58 eV off on average (28% of the gap). That failed our check, as it did no better between like cases than predicting no change. On Si its +1/0 levels were on average 0.31 eV too low (28%), and its 0/−1 levels 0.13 eV too high (12%). On SiC those of a C adatom over a second-layer C, which may not be the measured centre, were 2.01 eV too high (62%). On the hollow site, which was tried afterwards, its +1/0 level was 0.43 eV too low (13%), and its 0/−1 level 0.92 eV too high (28%). Against 46 measured levels of main-group defects in bulk crystals, placed in the middle of such stacks' channels, HSE06 gave a value for 43, and was 0.13 eV off on average (7% of the gap). That missed our marks, but beat predicting no change between like cases. Against 24 measured levels of transition metals placed likewise, HSE06 was 0.18 eV off on average (13% of the gap). That passed our check. Against 9 measured levels in insulators, which are less surely assigned, HSE06 gave a value for 7, and was 0.54 eV off on average (8% of the insulator's calculated gap), mostly too low. That missed our marks, but beat predicting no change between like cases. Against 36 measured valence offsets at insulators, HSE06 was 0.73 eV off on average (36% of their size), mostly too low. That missed our marks, but beat predicting no change between like cases. HSE06's isotropic hyperfine couplings were a median of 22% from 9 measured ones. That missed our marks, but beat predicting no change between like cases."], "members": [{"member": "F", "note": "At mid-gap HSE06 has the charge +1 when bare, and 0 with the passivant. The stack was built round an H atom at this site, so a larger passivant may have less room than one that was there as the insulator grew.", "HSE06": -5.58, "HISS": -5.83, "r²SCAN": -5.71}, {"member": "H", "note": "At mid-gap HSE06 has the charge +1 when bare, and 0 with the passivant.", "HSE06": -1.58, "HISS": -1.64, "r²SCAN": -1.56}], "agreement": {"margin": 0.05, "all methods": {"on_each_member's_sign": {"agree": 2, "disagree": 0}, "on_each_pair's_order": {"agree": 1, "disagree": 0}}, "HISS against HSE06": {"on_each_member's_sign": {"agree": 2, "disagree": 0}, "on_each_pair's_order": {"agree": 1, "disagree": 0}, "mean_difference": -0.155, "mean_absolute_difference_as_percent_of_the_mean_size": 4.3, "mean_absolute_difference_in_changes_between_members_as_percent_of_their_mean_size": 4.8}, "r²SCAN against HSE06": {"on_each_member's_sign": {"agree": 2, "disagree": 0}, "on_each_pair's_order": {"agree": 1, "disagree": 0}, "mean_difference": -0.055, "mean_absolute_difference_as_percent_of_the_mean_size": 2.1, "mean_absolute_difference_in_changes_between_members_as_percent_of_their_mean_size": 3.7}}}]}